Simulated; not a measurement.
{"formula": "Ca2CePaP4", "space_group": "P2/m", "property": "plasma frequency and Fermi velocity", "method": {"name": "r²SCAN", "program": "The DFT code and BoltzTraP2 26.3.1", "known_error": "In our tests on 28 metals, its plasma frequencies missed the measured ones by 13% in the median and were mostly too high, most of all in the magnets Fe and FeSn, at 1.7 and 2.6 times the measured."}, "notes": ["BoltzTraP2 interpolated the bands from 732 irreducible k-points. The sums over the Fermi surface are at 300 K, without spin–orbit coupling. The plasma frequency is Drude's, unscreened. All electrons are taken to have one mean free path λ, which isn't calculated. Correlations that make electrons heavier are left out.", "In reality an actinide's 5f bands are much changed by spin–orbit coupling and by correlation, which are left out, so these figures are only a rough guide wherever those bands reach the Fermi level.", "These are the figures of the magnetic order that is given, and can change much with that order.", "Where Ce's 4f states lie at the Fermi level, their correlation can make the real velocity and plasma frequency far lower.", "The remaining notes are on the crystal's structure and ground state.", "Few compounds of Pa have been made, so a missing competing phase is likelier than usual.", "r²SCAN leaves the 4f electron of trivalent Ce at the Fermi level, which can make an insulator a metal. A partly filled 4f shell has several states in r²SCAN, and a calculation can end in one that is up to 0.1 eV per atom above the lowest.", "DFT can miss strong correlation in the 5f bands of protactinium, so the real states at the Fermi level may be quite different.", "r²SCAN can give a metal moments that are too large, or that the real one lacks, and can choose the wrong order."], "caution": "The crystal's structure or ground state is in some doubt; see the notes after the results.", "structure": {"cell": {"a": 7.073, "b": 4.137, "c": 7.161, "beta": 109.58}, "sites": [["Ca", "1a", 0, 0, 0], ["Ca", "1f", 0, 0.5, 0.5], ["Ce", "1e", 0.5, 0.5, 0], ["Pa", "1g", 0.5, 0, 0.5], ["P", "2m", 0.2659, 0, 0.7404], ["P", "2n", 0.2693, 0.5, 0.268]], "relaxed_in": "r²SCAN", "starting_structure": "a calculated one from the Alexandria database"}, "values": {"plasma_frequency_eV": 0.82, "rms_fermi_velocity_1e5_m_per_s": 1.3, "resistivity_times_mean_free_path_1e-16_ohm_m2": 136, "lowest_plasma_frequency_eV": 0.71, "highest_plasma_frequency_eV": 0.9, "resistivity_times_mean_free_path_along_best_axis_1e-16_ohm_m2": 111, "resistivity_times_mean_free_path_along_worst_axis_1e-16_ohm_m2": 176, "spin_polarisation_of_current_percent": 9}, "ground_state": {"method": "r²SCAN", "program": "dft", "energy_above_hull_meV_per_atom": 22, "magnetic_order": "ferromagnetic", "kind_of_order_is_decided_in_this_method": false}, "notes_on_the_results": {"notes": ["The plasma frequency is 0.90 eV at 16° from [101], 0.83 along b and 0.71 at 15° from [10−1], with a root mean square of 0.82.", "The resistivity times λ is 111 × 10⁻¹⁶ Ω m² along b, 136 at 4° from the normal to the bc plane and 176 at 4° from c, with a harmonic mean of 136.", "The mean plasma frequency is 0.61 eV for the majority spin and 0.55 eV for the minority spin, which add in squares. In these sums the two spins have 0.33 and 0.05 states per eV and atom, with root-mean-square velocities of 1.03 and 2.39 × 10⁵ m/s. With one relaxation time, the current's spin polarisation is 9%, in favour of the majority spin.", "The remaining notes are on the crystal's structure and ground state.", "The magnetic order is undecided, since the lowest states are too close to rank with confidence."]}, "run_times": {"this_property": ["r²SCAN single point with band energies, 5 runs (8 atoms, 432 k-points, spin-polarised): from 14 s (bands at 113 k-points) to 68 s (bands at 732 k-points) on 16 vCPUs, summing to 3.0 min.", "BoltzTraP2, band interpolation and Boltzmann transport, 3 runs (8 atoms, 9 bands): from 4 s (113 irreducible k-points) to 5 s (288 irreducible k-points) on 4 vCPUs (AMD EPYC), summing to 13 s.", "Together these used 49 vCPU-minutes."]}}